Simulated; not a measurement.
{"formula": "SrNiIrCu", "space_group": "R3m", "property": "electric field gradients and quadrupole couplings", "method": {"name": "r²SCAN", "program": "our DFT code", "known_error": "These runs use's own PAW data, which differ from the ground state's."}, "notes": ["The gradients are for atoms at rest. Vzz is the tensor's principal value of largest size. A coupling is the size of eQVzz/h, for the isotope's tabulated quadrupole moment Q (Stone, IAEA, INDC(NDS)-0833, 2021).", "Spin–orbit coupling is left out, which can move the gradients at and beside Ir. In our tests it moved some heavy elements' by next to nothing, and Bi's in Bi₂Se₃ by over half."], "caution": "Some of these results are doubtful; see the notes after them.", "values": {"sites": {"Sr": {"Vzz_1e21_V_per_m2": -9.29, "asymmetry": 0.0, "isotope": "87Sr", "quadrupole_coupling_size_MHz": 68.5, "highest_NQR_line_MHz": 11.4}, "Ni": {"Vzz_1e21_V_per_m2": -8.29, "asymmetry": 0.0, "isotope": "61Ni", "quadrupole_coupling_size_MHz": 32.5, "highest_NQR_line_MHz": 16.2}, "Ir": {"Vzz_1e21_V_per_m2": 5.36, "asymmetry": 0.0, "Vzz_axis": "along c", "isotope": "191Ir", "quadrupole_coupling_size_MHz": 106, "highest_NQR_line_MHz": 52.8}, "Cu": {"Vzz_1e21_V_per_m2": 3.06, "asymmetry": 0.0, "isotope": "63Cu", "quadrupole_coupling_size_MHz": 16.3, "highest_NQR_line_MHz": 8.14}}}, "structure": {"cell": {"a": 4.193, "c": 15.368}, "sites": [["Sr", "3a", 0, 0, 0], ["Ni", "3a", 0, 0, 0.1865], ["Ir", "3a", 0, 0, 0.5077], ["Cu", "3a", 0, 0, 0.811]], "relaxed_in": "r²SCAN", "starting_structure": "a calculated one from the Alexandria database"}, "ground_state": {"method": "r²SCAN", "program": "our DFT code", "energy_above_hull_meV_per_atom": 42, "magnetic_order": "none"}, "notes_on_the_results": {"notes": ["By Löwdin's projections in our DFT code, Ir's d orbitals hold 8.23 electrons, and dxy + dx²−y² − (dxz + dyz)/2 − dz² is −0.45, with z along the axis of Vzz. These counts move charge from anions to cations, so they compare only between sites with like neighbours, and to about 0.03 electron. A positive imbalance makes Vzz more positive, but uneven p orbitals, which aren't counted, often outweigh it.", "The gradient at Ir is less sure than the known error says.", "The gradient at Ni is less sure than the known error says. In our repeats of gradients over 0.3 × 10²¹ V/m² that passed our other checks, our DFT code's and VASP's sizes differed by over a quarter at 17 of 48 sites of Ni, against 4% of the sites of most other elements.", "At Sr, Ni and Cu, a coarser mesh of k-points may change the gradient by up to a quarter, or by 0.04 × 10²¹ V/m² where it is small."]}, "run_times": {"this_property": ["Our DFT code, r²SCAN single point with electric field gradients (4 atoms, 15,680 k-points): 7.4 min on 4 vCPUs (Intel Xeon).", "Our DFT code, r²SCAN single point with electric field gradients on a coarser k-mesh as a check (4 atoms, 5,600 k-points): 55 s on 4 vCPUs (Intel Xeon).", "Our DFT code, r²SCAN single point (4 atoms, 3,125 k-points): 39 s on 4 vCPUs (AMD EPYC).", "Together these used 36 vCPU-minutes."]}}